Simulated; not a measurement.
{"formula": "Tl2PbMo2O8", "space_group": "R-3m", "property": "infrared spectrum", "method": {"name": "r²SCAN, from the harmonic vibrations at Γ and the Born charges", "program": "dft", "known_error": "In our tests of r²SCAN on 200 measured infrared and Raman lines of 41 crystals, half of the frequencies were within 1.6% and nine in ten within 7%, soft ones worst, but no intensity was compared with a measurement."}, "notes": ["By symmetry, the optical modes are 5A1g + 6Eg, seen in Raman spectra alone; 5A2u + 6Eu, seen in infrared spectra alone; and A1u + A2g, seen in neither.", "Only a few kinds of bond are examined in naming a mode's motion, so it may also stretch others.", "The lines are at their harmonic, transverse frequencies, and a negative one is imaginary. Stability away from Γ wasn't calculated. Intensities are areas, averaged over directions and for a mole of the formula as it's written. A relative one has the largest as 100, and is null where symmetry forbids the line. Brackets give the direction of the field that is absorbed. Only the main shares of the kinetic energy are given.", "The values leave out spin–orbit coupling.", "The remaining notes are on the crystal's structure and ground state.", "In a wide-gap oxide of Ti, V, Nb, Ta, Mo or W, the gap in r²SCAN is typically 0 to 15% below the measured edge of absorption, by our tests.", "With spin–orbit coupling a gap in r²SCAN is usually too narrow, so it needn't be nearer the real one than the gap without."], "caution": "Some of these results are doubtful; see the notes after them.", "values": {"infrared_active_lines": 11, "strongest_line_cm-1": null, "as_calculated_for_the_unstable_structure": {"strongest_line_cm-1": 778, "its_intensity_km_per_mol": 6112, "total_intensity_km_per_mol": 9557, "highest_polar_longitudinal_frequency_cm-1": 943, "lines": [{"frequency_cm-1": -52, "symmetry": "Eu (⊥ c)", "relative_intensity": 0, "raman_active": false, "kinetic_energy": "O 85%", "motion": "turns MoO₄ groups"}, {"frequency_cm-1": 32, "symmetry": "Eu (⊥ c)", "relative_intensity": 0, "raman_active": false, "kinetic_energy": "Tl 55%, Pb 23%"}, {"frequency_cm-1": 40, "symmetry": "A2u (∥ c)", "relative_intensity": 5, "raman_active": false, "kinetic_energy": "Pb 39%, Mo 32%, O 24%", "motion": "shifts MoO₄ groups"}, {"frequency_cm-1": 45, "symmetry": "Eg", "relative_intensity": null, "raman_active": true, "kinetic_energy": "Tl 99%"}, {"frequency_cm-1": 48, "symmetry": "A1g", "relative_intensity": null, "raman_active": true, "kinetic_energy": "Tl 99%"}, {"frequency_cm-1": 64, "symmetry": "Eg", "relative_intensity": null, "raman_active": true, "kinetic_energy": "O 71%, Mo 28%"}, {"frequency_cm-1": 79, "symmetry": "A2u (∥ c)", "relative_intensity": 1, "raman_active": false, "kinetic_energy": "Tl 52%, Pb 39%"}, {"frequency_cm-1": 86, "symmetry": "Eu (⊥ c)", "relative_intensity": 11, "raman_active": false, "kinetic_energy": "Pb 41%, O 37%, Mo 21%"}, {"frequency_cm-1": 89, "symmetry": "A1u", "relative_intensity": null, "raman_active": false, "kinetic_energy": "O 100%", "motion": "turns MoO₄ groups"}, {"frequency_cm-1": 94, "symmetry": "A2g", "relative_intensity": null, "raman_active": false, "kinetic_energy": "O 100%", "motion": "turns MoO₄ groups"}, {"frequency_cm-1": 99, "symmetry": "Eg", "relative_intensity": null, "raman_active": true, "kinetic_energy": "O 67%, Mo 33%", "motion": "shifts MoO₄ groups"}, {"frequency_cm-1": 110, "symmetry": "A1g", "relative_intensity": null, "raman_active": true, "kinetic_energy": "Mo 67%, O 32%", "motion": "shifts MoO₄ groups"}, {"frequency_cm-1": 296, "symmetry": "Eu (⊥ c)", "relative_intensity": 0, "raman_active": false, "kinetic_energy": "O 89%", "motion": "bends MoO₄ groups"}, {"frequency_cm-1": 299, "symmetry": "Eg", "relative_intensity": null, "raman_active": true, "kinetic_energy": "O 99%", "motion": "bends MoO₄ groups"}, {"frequency_cm-1": 301, "symmetry": "Eu (⊥ c)", "relative_intensity": 2, "raman_active": false, "kinetic_energy": "O 88%", "motion": "bends MoO₄ groups"}, {"frequency_cm-1": 302, "symmetry": "A2u (∥ c)", "relative_intensity": 3, "raman_active": false, "kinetic_energy": "O 78%, Mo 21%", "motion": "bends MoO₄ groups"}, {"frequency_cm-1": 333, "symmetry": "Eg", "relative_intensity": null, "raman_active": true, "kinetic_energy": "O 85%, Mo 15%", "motion": "bends MoO₄ groups"}, {"frequency_cm-1": 366, "symmetry": "A1g", "relative_intensity": null, "raman_active": true, "kinetic_energy": "O 89%", "motion": "bends MoO₄ groups"}, {"frequency_cm-1": 778, "symmetry": "Eu (⊥ c)", "relative_intensity": 100, "raman_active": false, "kinetic_energy": "O 77%, Mo 23%", "motion": "stretches Mo–O antisymmetrically"}, {"frequency_cm-1": 787, "symmetry": "Eg", "relative_intensity": null, "raman_active": true, "kinetic_energy": "O 78%, Mo 22%", "motion": "stretches Mo–O antisymmetrically"}, {"frequency_cm-1": 826, "symmetry": "A2u (∥ c)", "relative_intensity": 25, "raman_active": false, "kinetic_energy": "O 83%, Mo 16%", "motion": "stretches Mo–O antisymmetrically"}, {"frequency_cm-1": 842, "symmetry": "A1g", "relative_intensity": null, "raman_active": true, "kinetic_energy": "O 81%, Mo 19%", "motion": "stretches Mo–O antisymmetrically"}, {"frequency_cm-1": 915, "symmetry": "A1g", "relative_intensity": null, "raman_active": true, "kinetic_energy": "O 98%", "motion": "stretches Mo–O symmetrically"}, {"frequency_cm-1": 923, "symmetry": "A2u (∥ c)", "relative_intensity": 7, "raman_active": false, "kinetic_energy": "O 96%", "motion": "stretches Mo–O"}]}}, "structure": {"cell": {"a": 6.05, "c": 21.601}, "sites": [["Tl", "6c", 0, 0, 0.1922], ["Pb", "3a", 0, 0, 0], ["Mo", "6c", 0, 0, 0.3948], ["O", "6c", 0, 0, 0.314], ["O", "18h", 0.1612, 0.8388, 0.5794]], "relaxed_in": "r²SCAN", "starting_structure": "a calculated one from the Materials Cloud three-dimensional crystals database, as copied in the data set Massive Atomic Diversity"}, "ground_state": {"method": "r²SCAN", "program": "dft", "energy_above_hull_meV_per_atom": 25, "magnetic_order": "none"}, "notes_on_the_results": {"notes": ["No line or strength counts as a value, since the structure is unstable.", "The Born charges, as means over directions and each element's atoms, are 2.07 for Tl, 3.43 for Pb, 4.03 for Mo and −1.95 for O. A line's dipole needn't follow from the mean Born charges, since their principal values run from 1.62 to 2.95 for Tl, from 3.11 to 4.48 for Mo and from −4.00 to −0.65 for O.", "An imaginary frequency means that in r²SCAN the crystal would distort along that vibration. Moving the atoms along the vibration at 52i cm⁻¹ would lower the space group to Cm or C2, or further, depending on how its components are combined."]}, "run_times": {"this_property": ["r²SCAN DFPT Γ-point phonons, permittivity and Born charges with their ground state (13 atoms, 50 k-points, further k-points of its own for the field's response): 22 s on 16 vCPUs (AMD EPYC)."]}}